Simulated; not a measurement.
{"fragment": "Ru(CH3C(O)CC(CH3)O)", "formula": "RuC5H6O2", "face": "RuAl(100)", "about": "Part of a network of reactions for the thermal atomic layer deposition of RuAl on itself. The slab was cut from the crystal at rev-vdW-DF2's lattice (a = 2.993 Å), and is 8.8 Å thick, with its lowest 57% of atoms held and Al outermost. In rev-vdW-DF2 it had the lowest surface energy of 8 endings of 5 low-index faces that aren't polar, each in its smallest cell, at chemical potentials midway between those of the film's equilibria with its two neighbouring solids. In rev-vdW-DF2's tests of this slab with Cl, CO and an adatom, a finer k-mesh than the energies' moved an energy of adsorption by up to 0.02 eV (0.9%), a wider cell (where the site was the same) by 0.02 eV (0.9%), and more held layers by 0.02 eV (1.2%), where the percentages are of those energies' mean size.", "method": "Plane-wave PAW DFT. rev-vdW-DF2 made the structures and vibrations, from starts that learned potentials proposed, and r²SCAN+rVV10, optB88-vdW and RPBE are single points on those structures. optB88-vdW is close kin to rev-vdW-DF2, so their agreement shows little, and RPBE has no dispersion, so it binds large fragments too weakly. A star marks what is adsorbed. Each fragment is alone in its cell on a clean face, where a film that grows is crowded and rough. Energies are electronic, with no zero-point energy unless they say so. The slab is Al48Ru36, with its lowest 48 atoms held, in a cell of 1.07 nm² by 27.5 Å, with a dipole correction. Its k-mesh is 2×2 shifted for structures and 3×3 for energies, which are extrapolated from a Gaussian smearing of 0.2 eV. Each energy had a search for lower electronic states. rev-vdW-DF2's also tested for a magnet, and the other methods have spin only where it found one. Free molecules and solids were relaxed in rev-vdW-DF2 too, in cells and meshes of their own, and each method has one cutoff for them and the slab. Atoms count as bonded within 1.22 times the sum of their covalent radii plus 0.1 Å, and hollows of different stacking aren't told apart. Wavenumbers are with the slab held still, so by the reduced mass the stretch of a bond to one of its atoms is too low, by up to about half where that atom is much the lighter.", "search": "The learned potential PET-MAD relaxed 112 starts, which were made by docking it at random sites. It then tried 96 changes to the lowest. Another learned potential relaxed 144 more starts. DFT relaxed 5 of the proposed structures.", "known_errors": ["Against 9 binding energies of H, O and small molecules on Ru, Rh and Ir, derived from measurements, the mean absolute error was 0.33 eV (29% of the mean size) in rev-vdW-DF2, 0.49 (43%) in r²SCAN+rVV10, 0.33 (29%) in optB88-vdW and 0.29 (25%) in RPBE. In rev-vdW-DF2, all of them were too strong. RPBE's error is mostly that of NH₃ and two alkanes, which it binds too weakly or not at all. In rev-vdW-DF2, 7 differences between them of over 0.2 eV (0.61 on average) were 25% off, and 100% had the right sign. So rev-vdW-DF2 missed our pass mark (0.2 eV and 25%, with differences under 50% off and 85% right in sign). Trends between faces are barely tested. No measured case had a halogen, a precursor or a large ligand, or was on Mo or a compound.", "In all 26 whole reactions that were checked against tabulated enthalpies (of metal halides, carbonyls and RuO₄), all four methods put the way from the gaseous precursor to the film too far uphill, by a mean 1.6 to 1.9 eV a molecule (47% to 57% of the mean size). Their spread doesn't show this error, and how it's shared among the steps is unknown.", "A random 75 early fragments were searched again, about three times as hard and from another seed. In rev-vdW-DF2 that found a state over 0.1 eV lower (3% of a mean formation energy) in 6 of them, by at most 0.8 eV. The larger ones among them had had about 50 to 65 starts on PET-MAD, where later ones have 112."], "first_starts_that_became_something_else_on_PET-MAD": {"Ru* + CH3C(O)CC(CH3)O*": 20, "Ru(cyclo[C(CH3)(O)C(CH3)(O)C])*": 6, "RuO* + CH3CCC(CH3)O*": 1}, "formation_energy_eV": {"reaction": "Ru(solid) + 5 CH4(g) + 2 H2O(g) → Ru(CH3C(O)CC(CH3)O)* + 9 H2(g)", "rev-vdW-DF2": 4.91, "r²SCAN+rVV10": 5.92, "optB88-vdW": 4.5, "RPBE": 6.49, "range": "1.99 eV, 36% of their mean size (1.42 eV without RPBE)", "signs": "agree"}, "in_rev-vdW-DF2": {"bonded": "Ru to 4 Al and 1 Ru; O to 1 Al (×2); C to 1 Al", "bonds_to_the_slab_Å": {"Ru1–Al(s)": [2.36, 2.46, 2.51, 2.72], "Ru1–Ru(s)": [2.99], "O7–Al(s)": [1.82], "C8–Al(s)": [2.28], "O14–Al(s)": [1.89]}, "own_bonds_Å": {"C2–C6": 1.51, "C6–O7": 1.33, "Ru1–C8": 2.16, "C6–C8": 1.39, "C8–C9": 1.43, "C9–C10": 1.5, "C9–O14": 1.32}, "bader_charge_e": -3.19, "bader_charges_e": {"Ru1": -1.4, "C2": 0.02, "C6": 0.62, "O7": -1.36, "C8": -0.46, "C9": 0.64, "C10": 0.02, "O14": -1.33}, "work_function_eV": {"clean": 3.36, "with_it": 3.68}, "d_band_centre_of_the_bonded_atoms_when_clean_eV": -1.24, "largest_move_of_a_slab_atom_Å": 0.22, "poses_and_their_eV_above_it_on_the_structures_mesh": [["Ru to 4 Al and 1 Ru; O to 1 Al (×2); C to 1 Al", 0.0], ["Ru to 4 Al and 1 Ru; O to 1 Al (×2); C to 1 Al", 0.04], ["Ru to 4 Al and 1 Ru; O to 1 Al; C to 1 Al; O to 2 Al", 0.08], ["Ru to 4 Al and 1 Ru; O to 1 Al (×2)", 0.51]], "structure_Å": "Ru1 0.00 0.00 1.55; C2 4.06 1.28 3.44; H3 5.00 1.39 2.87; H4 4.07 0.32 3.96; H5 4.04 2.10 4.17; C6 2.89 1.43 2.49; O7 2.86 2.63 1.92; C8 2.00 0.38 2.26; C9 2.40 -0.96 2.56; C10 1.73 -1.83 3.58; H11 0.86 -1.33 4.04; H12 1.42 -2.79 3.14; H13 2.46 -2.07 4.38; O14 3.41 -1.53 1.93; Ru(s) -0.36 -0.02 -1.42; Al(s) -0.70 1.94 0.12; Al(s) 1.73 0.42 0.00; Al(s) -2.32 -0.40 0.18; Al(s) 0.08 -1.98 0.10; Al(s) 3.30 2.87 0.17; Al(s) 4.11 -1.24 0.20"}, "run_times": ["a search for a fragment's poses with the learned potential PET-MAD (98 atoms): 1,442 s on 16 vCPUs (AMD EPYC).", "relaxations with a learned potential, and not DFT (98 atoms): 19 s on one shared H100.", "rev-vdW-DF2 relaxation of a slab, 6 runs (84 to 98 atoms): 28 to 375 s each on 16 vCPUs (AMD EPYC).", "rev-vdW-DF2 single point on a slab, with a search for lower electronic states, 3 runs (84 to 98 atoms): 16 to 414 s each on 16 vCPUs (AMD EPYC).", "r²SCAN+rVV10 single point on a slab, with a search for lower electronic states, 2 runs (84 to 98 atoms): 105 to 193 s each on 16 vCPUs (AMD EPYC).", "optB88-vdW single point on a slab, with a search for lower electronic states, 2 runs (84 to 98 atoms): 30 to 71 s each on 16 vCPUs (AMD EPYC).", "RPBE single point on a slab, with a search for lower electronic states, 2 runs (84 to 98 atoms): 25 to 49 s each on 16 vCPUs (AMD EPYC).", "rev-vdW-DF2 force constants of an adsorbate by finite differences in the DFT code, 3 runs (98 atoms): 370 to 711 s each on 16 vCPUs (AMD EPYC, Intel Xeon)."]}